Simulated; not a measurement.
{"material": "amorphous La₇₆Sc₂₄ oxide", "family": "amorphous high-κ oxides", "design": {"base": "La", "second": "Sc", "second_percent": 24, "third": null, "third_percent": 0, "fourth": null, "fourth_percent": 0, "nitrogen": 0}, "nominal_atomic_percent": {"La": 30.4, "O": 60.0, "Sc": 9.6}, "method": "The learned potential PET-MAD-S 1.6 cooled 6 melts of about 100 atoms (starting temperature 3800 to 4300 K) at 88 to 250 K/ps, with its pressure corrected to DFT's, to 45% of their starting temperature, and then to 300 K in a few ps. r²SCAN+rVV10 then relaxed each glass's atoms and volume at 0 K. Springs kept the hot anions from pairing. So fast a quench leaves more disorder than a real glass has, and the composition may really crystallise or unmix. VASP then calculated the cells in r²SCAN+rVV10 at one k-point, without spin. A cell counts as relaxed if no force is over 0.15 eV/Å. A learned potential proposes how the ions follow a strain or a field, and directions in which it slides are pinned. That can leave one cell's modulus a fifth too high. The moduli are Voigt's averages, an upper bound. Neighbours are counted within 1.32 times the cation's usual distance to its three nearest anions, and their means are over the cations. The mean bond length averages each kind of bond's median. The formation energy is from the elements' crystals and molecules, whose runs had their own cutoff and k-meshes, with no correction. The electrons' responses are plain r²SCAN's. The spectrum is of independent electrons on a finer mesh, with the empty bands raised by HSE06's shift. Tauc's line is fitted where α is 30,000 to 200,000 per cm, and no gap is given where it ends well below the cells' lowest transitions. The index is at 633 nm, from ε∞ in a finite field, with that spectrum's dispersion.", "check_against_measurements": {"summary": "Against measurements on dense films and bulk glasses of oxides and oxynitrides, this method's mean error, and its root-mean-square error in a change, were: density 1% low and 5% (45 cases); Young's modulus 18% low and 21% (29 cases); index 1% high and 3% (34 cases); dielectric constant κ 3% low and 37% (76 cases); Tauc gap 13% low and 23% (31 cases, and 1 with no value). Over amorphous materials of all sorts, they were 1% high and 2% for 50 bond lengths, and 1% high and 13% for 53 coordination numbers. No formation energy or thermal conductivity was compared.", "properties": {"density": {"bar": "met", "least_change_taken_as_resolved": "12%"}, "Young's modulus": {"bar": "missed, with an error in a change of 21% (23% among films), against a bar of 11% and 64% for predicting no change", "least_change_taken_as_resolved": "26%"}, "refractive index": {"bar": "missed, with an error in a change of 4.1% among films, against a bar of 3.5% and 19% for predicting no change", "least_change_taken_as_resolved": "7%"}, "dielectric constant κ": {"bar": "missed, with an error in a change of 37% (45% among films), against a bar of 15% and 90% for predicting no change", "least_change_taken_as_resolved": "57%"}, "Tauc gap": {"bar": "missed, with an error in a change of 23%, against a bar of 9% and 39% for predicting no change", "least_change_taken_as_resolved": "26%"}, "mean bond length": {"bar": "missed, with an error in a change of 2.7% among films, against a bar of 2% and 22% for predicting no change", "least_change_taken_as_resolved": "4%"}, "mean coordination number": {"bar": "missed, with an error in a change of 13% (15% among films), against a bar of 10% and 69% for predicting no change", "least_change_taken_as_resolved": "17%"}}}, "known_limit": "In the comparison with measurements, five of nine films with much La or Zr had a calculated κ of 1.6 to 1.8 times the measured one, though two of LaLuO₃ had a third too little. So a rise in κ that comes from adding either may not be real.", "density_g_per_cm3": {"mean": 5.861, "standard_error": 0.055, "cells": 6}, "youngs_modulus_gpa": {"mean": 85.381, "standard_error": 3.22, "cells": 5}, "refractive_index": {"mean": 2.094, "standard_error": 0.012, "cells": 4}, "static_dielectric_constant": {"mean": 26.167, "standard_error": 1.402, "cells": 4}, "tauc_gap_ev": {"mean": 5.024, "standard_error": 0.038, "cells": 4}, "mean_coordination": {"mean": 6.25, "standard_error": 0.056, "cells": 6}, "mean_bond_length_angstrom": {"mean": 2.382, "standard_error": 0.004, "cells": 6}, "formation_energy_ev_per_atom": {"mean": -3.693, "standard_error": 0.006, "cells": 6}, "reuss_lower_bound_on_youngs_modulus_gpa": 73.497, "neighbours": {"La": {"O": {"number": 6.511, "median_distance_angstrom": 2.46}}, "O": {"La": {"number": 3.292, "median_distance_angstrom": 2.46}, "Sc": {"number": 0.875, "median_distance_angstrom": 2.087}}, "Sc": {"O": {"number": 5.431, "median_distance_angstrom": 2.087}}}, "spectrum": {"note": "Near and below the gap it includes the defect states that so fast a quench leaves.", "photon_energy_ev": [4.0, 4.5, 5.0, 5.5, 6.0, 6.5, 7.0, 7.5, 8.0], "epsilon_2": [0.0, 0.0, 0.019, 0.382, 1.412, 3.012, 4.813, 5.4, 4.996]}, "notes_on_the_results": {"remarks": ["1 of the 6 melts showed Bragg peaks at first, and ended amorphous only when cooled again, faster.", "Cell 6 gave no elastic constants. They came out unstable, which this method's noise can cause.", "HSE06's highest filled and lowest empty levels at Γ, which may be a defect's, lie 4.81, 4.68, 4.96, 4.90 eV apart in the cells. It puts the six levels on each side of the gap 1.10 eV further apart, on average, than r²SCAN does.", "Tauc's line is fitted to the cells' mean r²SCAN spectrum of independent electrons, raised by that much, where α is 30,000 to 200,000 cm⁻¹. α first reaches 10,000 cm⁻¹ at 5.25 eV and 100,000 cm⁻¹ at 5.80 eV.", "The cells' own indices are 2.065, 2.083, 2.109, 2.118, and those cells' mean density is 5.858 g/cm³."]}, "run_times": ["melt and quench on the learned potential PET-MAD-S 1.6 (with VASP's single points, to correct its pressure), 6 runs (100 atoms): 10,311 to 14,834 s each on 4 vCPUs (AMD EPYC).", "r²SCAN+rVV10 relaxation in VASP, 6 runs (100 atoms): 632 to 3,526 s each on 16 vCPUs (AMD EPYC, Intel Xeon).", "r²SCAN response to a field in VASP, 4 runs (100 atoms): 4,685 to 7,637 s each on 16 vCPUs (AMD EPYC).", "r²SCAN+rVV10 force constants in VASP, 4 runs (100 atoms): 1,072 to 3,645 s each on 16 vCPUs (AMD EPYC, Intel Xeon).", "r²SCAN+rVV10 elastic constants in VASP, 5 runs (100 atoms): 2,301 to 4,936 s each on 16 vCPUs (AMD EPYC, Intel Xeon).", "HSE06 levels in VASP, 4 runs (100 atoms): 422 to 668 s each on 16 vCPUs (AMD EPYC, Intel Xeon).", "r²SCAN optical spectrum in VASP, 4 runs (100 atoms): 1,412 to 2,537 s each on 16 vCPUs (AMD EPYC, Intel Xeon).", "r²SCAN+rVV10 elastic constants in VASP, with no result: 4,605 s on 16 vCPUs (AMD EPYC)."]}